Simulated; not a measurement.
{"formula": "RbP15", "space_group": "P-1", "property": "band gap", "method": {"name": "HSE06, without phonons or spin–orbit coupling, but for the values that name the coupling", "program": "dft", "known_error": "In our tests on 150 semiconductors to which it gave 1 to 4 eV, HSE06 missed the measured gap by 0.3 eV on average, and was up to about 1 eV too narrow in ionic ones."}, "notes": ["Whether the gap is direct is left open, since the calculated cell is nearly 3 copies of a smaller one, whose bands it folds together."], "structure": {"cell": {"a": 7.271, "b": 9.231, "c": 12.235, "alpha": 88.94, "beta": 78.21, "gamma": 71.05}, "sites": [["Rb", "2i", 0.2183, 0.2894, 0.4968], ["P", "2i", 0.0121, 0.1565, 0.0865], ["P", "2i", 0.0175, 0.0705, 0.6851], ["P", "2i", 0.0294, 0.6063, 0.855], ["P", "2i", 0.1114, 0.7326, 0.1929], ["P", "2i", 0.1145, 0.6024, 0.6758], ["P", "2i", 0.2066, 0.9148, 0.7843], ["P", "2i", 0.2482, 0.0027, 0.3086], ["P", "2i", 0.2886, 0.6188, 0.315], ["P", "2i", 0.3031, 0.0392, 0.1258], ["P", "2i", 0.3137, 0.516, 0.9138], ["P", "2i", 0.3366, 0.8086, 0.0627], ["P", "2i", 0.3378, 0.7092, 0.6664], ["P", "2i", 0.3877, 0.2709, 0.8735], ["P", "2i", 0.4718, 0.4082, 0.2149], ["P", "2i", 0.4819, 0.7658, 0.309]], "relaxed_in": "r²SCAN+rVV10", "starting_structure": "a calculated one from the Materials Project"}, "values": {"band_gap_eV": 2.01, "gap_type": null, "least_direct_gap_eV": null, "band_gap_with_spin_orbit_eV": 2.01}, "ground_state": {"method": "r²SCAN+rVV10", "program": "dft", "energy_above_hull_meV_per_atom": 0, "band_gap_eV": 1.48, "magnetic_order": "none"}, "notes_on_the_results": {"notes": ["Spin–orbit coupling doesn't change the gap in r²SCAN on this structure, and so is taken not to change HSE06's."]}, "run_times": {"this_property": ["HSE06 single point with band energies (32 atoms, 12 k-points, bands at 8 k-points): 47 s on 32 vCPUs (Intel Xeon).", "r²SCAN single point, 2 runs (32 atoms): 9 s (18 k-points) and 11 s (60 k-points) on 16 vCPUs.", "r²SCAN single point with band energies, 3 runs (32 atoms, 18 k-points): from 14 s (bands at 38 k-points) to 17 s (bands at 15 k-points) on 16 vCPUs, summing to 46 s.", "r²SCAN+SOC single point with band energies (32 atoms, 18 k-points, with a search for the band edges over many further k-points): 51 s on 16 vCPUs (Intel Xeon).", "Together these used 56 vCPU-minutes.", "Of these, the runs added for a study of the band edges with spin–orbit coupling (methods run: r²SCAN, r²SCAN+SOC) used 31 vCPU-minutes.", "A calculation may also rest on runs that weren't added for it."]}}